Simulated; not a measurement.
{"formula": "CsKNaAs", "space_group": "P-3m1", "property": "orbital make-up of the electronic states", "method": {"name": "r²SCAN+rVV10, with Löwdin's projections of the states", "program": "our DFT code", "known_error": "In our tests on 61 crystals, our DFT code and VASP agreed within 0.05 eV on a centre and 1 point on a share nine times in ten, but another choice of orbitals often changes a share by 10 to 60% of itself, and typically moves a centre by 0.1 eV, or by 0.3 for an early metal's d and 0.7 for a metal's p."}, "notes": ["Our DFT code projects the states on free atoms' orbitals, made orthogonal by Löwdin's method, and our own script averages over energy, so counts and shares are approximate.", "A shell's centre is the mean energy of the middle 80% of its filled states, over all its element's atoms, and its marks are the means around their 10% and 90% points. Its count includes its share of the bonds, so a formally empty shell has one too.", "Energies are from the valence-band top, and states are counted down to −17 eV. A shell may have gaps between its marks, so its centre is a mean and needn't be a level. Weight in a distant band can pull a mark far out, and the centre too.", "The shares of the highest filled and the lowest empty state are means over any states that are degenerate with them. Those within 0.3 eV can differ, since a flatter band nearby can outweigh that state.", "The empty d shell of Cs isn't projected on, so the other atoms' shares take in part of that weight.", "These states are calculated without spin–orbit coupling, which would split Cs 5p."], "caution": "Some of these results are doubtful; see the notes after them.", "values": {"filled_shells": {"Cs 5p": {"electrons_per_atom": 5.9, "centre_eV": -9.67, "lower_mark_eV": -10.2, "upper_mark_eV": -9.1}, "K 3p": {"electrons_per_atom": 6.0, "centre_eV": -14.57, "lower_mark_eV": -14.7, "upper_mark_eV": -14.4}, "As 4s": {"electrons_per_atom": 1.8, "centre_eV": -8.42, "lower_mark_eV": -9.3, "upper_mark_eV": -8.3}, "As 4p": {"electrons_per_atom": 4.8, "centre_eV": -0.4, "lower_mark_eV": -1.0, "upper_mark_eV": -0.1}}, "shares_within_0.3_eV_of_the_valence_band_top_percent": {"As 4p": 90, "the rest": 10}, "shares_within_0.3_eV_of_the_conduction_band_bottom_percent": {"As 4s": 17, "As 4p": 11, "the rest": 72}, "shares_of_the_highest_filled_state_percent": {"As 4p": 94, "the rest": 6}, "shares_of_the_lowest_empty_state_percent": {"As 4s": 20, "the rest": 80}}, "structure": {"cell": {"a": 5.352, "c": 11.432}, "sites": [["Cs", "2d", "1/3", "2/3", 0.0994], ["K", "2d", "1/3", "2/3", 0.4212], ["Na", "2c", 0, 0, 0.2818], ["As", "2d", "1/3", "2/3", 0.7255]], "relaxed_in": "r²SCAN+rVV10", "starting_structure": "a calculated one from the Open Quantum Materials Database"}, "ground_state": {"method": "r²SCAN+rVV10", "program": "our DFT code", "energy_above_hull_meV_per_atom": 0, "magnetic_order": "none"}, "notes_on_the_results": {"notes": ["The highest energy at which Cs 5p holds most of the states is −9.23 eV, and the next band begins 0.60 eV above that. The highest energy at which K 3p holds most of the states is −14.43 eV, and the next band begins 4.15 eV above that.", "The rest of the states lies in shells that aren't named, such as most elements' outer s, or in no orbital, as between the atoms. At the conduction-band bottom it is so large that the named shells are a poor description. Most metals' empty p shells aren't projected on, so their neighbours' counts and shares take in part of that weight.", "The remaining notes are on the crystal's structure and ground state.", "At its size, the gap in r²SCAN+rVV10 is typically 20 to 40% too narrow, by our tests, and can be under half the real one."]}, "run_times": {"this_property": ["Our DFT code, r²SCAN+rVV10 single point with density of states (8 atoms, 147 k-points, 720-point k-mesh for the density of states): 10 s on 16 vCPUs (AMD EPYC)."]}}